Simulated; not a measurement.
{"formula": "Cd7ZnTe8", "space_group": "F-43m", "property": "electronic permittivity and Born charges", "method": {"name": "HSE06 perturbation theory, with the ions held, on the structure from r²SCAN+rVV10", "program": "dft", "known_error": "In our tests of HSE06 on 19 crystals without moments, the electronic permittivity was typically 2% from the measured one, and at worst 35% too low."}, "notes": ["Those differ slightly, which adds to the error of any difference between the runs, and can by itself fail a check.", "The structure's stability wasn't tested in HSE06.", "The values leave out spin–orbit coupling.", "The remaining notes are on the crystal's structure and ground state.", "Without spin–orbit coupling, a narrow gap in r²SCAN+rVV10 of a compound of Sb, Te, Hg or Tl can be too wide as well as too narrow.", "With spin–orbit coupling a gap in r²SCAN+rVV10 is usually too narrow, so it needn't be nearer the real one than the gap without."], "caution": "Some of these results are doubtful; see the notes after them.", "values": {"electronic_permittivity": null, "refractive_index": null, "principal_refractive_indices": null, "birefringence": null, "reflectance_below_the_gap": null, "electronic_polarisability_Å3_per_formula_unit": null, "electronic_permittivity_tensor": null, "born_charges_e": null}, "structure": {"cell": {"a": 12.924}, "sites": [["Cd", "4a", 0, 0, 0], ["Cd", "24g", 0.0015, 0.25, 0.25], ["Zn", "4b", 0.5, 0.5, 0.5], ["Te", "16e", 0.3804, 0.3804, 0.3804], ["Te", "16e", 0.8749, 0.8749, 0.8749]], "relaxed_in": "r²SCAN+rVV10", "starting_structure": "an ordered model of a disordered alloy, made by putting other elements into a structure from the Materials Project or the Crystallography Open Database and relaxing it with the learned potential PET-OMat"}, "ground_state": {"method": "r²SCAN+rVV10", "program": "dft", "energy_above_hull_meV_per_atom": 7, "magnetic_order": "none"}, "notes_on_the_results": {"notes": ["The numbers that follow are only as calculated, and are too unsure to count as results. The response to a field didn't converge with the k-points of our usual mesh, and no finer one was run.", "Electronic permittivity ε∞, with the ions held: 6.76. Well below the gap and above the vibrations, the mean gives a refractive index of 2.600.", "Born charges in e, as means over directions: Cd1 +2.16, Cd2 +2.20, Zn +2.15, Te1 −2.19, Te2 −2.19.", "Where the gap without exact exchange is narrow or closed, as it is here, HSE06's electronic permittivity can be far off.", "The remaining notes are on the crystal's structure and ground state.", "The ground state's band edges weren't searched for again with spin–orbit coupling, so its gap with that may be too wide."]}, "run_times": {"this_property": ["HSE06 single point (16 atoms, 16 k-points): 31 s on 16 vCPUs (AMD EPYC).", "HSE06 DFPT permittivity and Born charges with their ground state (16 atoms, 16 k-points): 5.3 min on 32 vCPUs (AMD EPYC).", "r²SCAN DFPT permittivity and Born charges with their ground state (16 atoms, 16 k-points): 2.6 min on 16 vCPUs (Intel Xeon).", "r²SCAN DFPT permittivity and Born charges with their ground state (16 atoms, 4×4×4 k-mesh, further k-points of its own for the field's response): 60 s on 16 vCPUs (AMD EPYC).", "Together these used 3.9 vCPU-hours."]}}